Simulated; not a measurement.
{"material": "GaN with Ca on 4.17% of the cation sites and Zr on 4.17% of the cation sites, stress-free", "series": ["Wurtzites with 2 Ca on cation sites and 2 Zr on cation sites, in a cell of 48 formula units, stress-free: the host changes", "GaN with 2 X on cation sites and 2 Zr on cation sites, in a cell of 48 formula units, stress-free: the element X changes", "GaN with 2 Ca on cation sites and 2 X on cation sites, in a cell of 48 formula units, stress-free: the element X changes", "GaN with n Ca on cation sites and n Zr on cation sites, in a cell of 48 formula units, stress-free: the number n changes"], "method": "Plane-wave PAW DFT in our DFT code, with static nuclei, in a neutral periodic cell of 48 formula units, Ga44Ca2Zr2N48. Structures were searched with the learned potential PET-MAD, which also proposed the steps, and relaxed on r²SCAN+rVV10's forces at the k-point (¼, ¼, ¼). Values in r²SCAN, PBEsol and LDA are each relaxed again in that functional, on its own lattice, and HSE06's are single points on the r²SCAN+rVV10 structures. Energies, gaps and charges are taken on four k-points that include Γ, after a search for lower electronic states, which also tries spin in the main method, and in the others if the gap is narrow. A gap is between the last filled and the first empty level there, a defect's included. The smooth cutoff is centred at 570 eV, or 510 eV in HSE06. The cell's size and c/a are free, and it keeps its hexagonal shape. The cations are in one fixed quasi-random arrangement. Coordinations are Hoppe's effective ones, with their weighted bond lengths. The dopants' and vacancies' sites aren't searched again in the reversed state, so it can differ in energy. Uniform reversal is a climbing elastic band on which the columns of atoms along c are held in step. The atoms are otherwise free. A barrier is its top over the starting state. That top wasn't tested for a second unstable direction, so a lower way may lie beside it. The polarisation is half the charge that a reversal moves along c, by Berry phases. Those phases, and the images' and the reversed state's energies, are at (¼, ¼, ¼). The steepest slope is the field along c at which the band's own path would run downhill throughout. Nothing is relaxed in a field, so it only estimates the intrinsic coercive field. Real films switch by nuclei and moving walls, at lower fields. The free path holds no atoms, and its barrier depends on the cell's size. It was searched with PET-MAD, on which its way between the saddles rests. The other methods have only the saddle that is highest in the main one.", "known_errors": ["The checks against measurements give mean differences, for r²SCAN+rVV10 unless another method is named. Our marks were set beforehand. A value's is in brackets, and changes between compositions or stresses have to be within 50% of their size, with 80% going the right way.", "The polarisation, against the remanent one of AlScN, AlBN, AlYN, AlGdN, GaScN and ZnMgO films: 7% off on 15 values (mark 10%); the changes are 37% off; 6 of 6 go the right way. This met our marks.", "The steepest slope of a uniform reversal's energy against its polarisation, in stress-free cells, against alloy films' coercive fields: 4.0 times as large on 9 values (mark 50%). This missed our marks. In clamped AlScN it's 6 times. Films switch by nuclei and moving walls.", "That slope's relative changes, against those of coercive fields: the changes are 39% off; 12 of 14 go the right way. This met our marks.", "Barriers have no measured values. Other dopants weren't checked, nor the effects of vacancies.", "VASP's r²SCAN+rVV10 differs by 1% on 6 barriers (of 228 meV per formula unit on average).", "In undoped crystals, on 24 barriers (of 409 meV per formula unit on average), the differences from the RPA are 3% for r²SCAN+rVV10, 4% for r²SCAN, 8% for PBEsol, 4% for LDA and 2% for HSE06.", "The free path is searched twice, the second time harder, and the lower sound one is kept. ", "Our DFT code warns that the Berry phases' mesh is coarse, but 2×2×4 k-points changed 7 polarisations by 0.2% at most.", "Another quasi-random arrangement of the dopants changed 12 uniform barriers by 4% on average, and 19 meV per formula unit at most."], "starting_state": {"r²SCAN+rVV10": {"a_A": 3.22, "c_A": 5.204, "c_over_a": 1.616, "mean_u": 0.3787, "least_and_most_buckling_of_a_column_A": [0.48, 0.68], "volume_per_cation_site_A3": 23.37, "by_element": {"Ga": {"coordination": 4.0, "bond_A": 1.95, "bader_charge_e": 1.66}, "Ca": {"coordination": 4.0, "bond_A": 2.245, "bader_charge_e": 1.45}, "Zr": {"coordination": 4.0, "bond_A": 2.059, "bader_charge_e": 2.31}, "N": {"coordination": 3.9, "bond_A": 1.957, "bader_charge_e": -1.68}}}, "gap_eV": {"r²SCAN+rVV10": 2.25, "HSE06": 3.17}}, "uniform_reversal": {"by the layered hexagonal structure": {"motion": "Each buckled layer flattens, and buckles the other way.", "barrier_meV_per_formula_unit": {"r²SCAN+rVV10": 410.1, "r²SCAN": 417.1, "PBEsol": 387.3, "LDA": 400.9, "HSE06": 413.0}, "polarisation_uC_per_cm2": {"r²SCAN+rVV10": 129.1, "r²SCAN": 128.5, "PBEsol": 128.8, "LDA": 131.4}, "steepest_slope_as_a_field_there_and_back_MV_per_cm": {"r²SCAN+rVV10": [36.0, 34.9], "r²SCAN": [35.3, 34.2], "PBEsol": [34.2, 33.1], "LDA": [35.7, 34.5]}, "reversed_state's_energy_meV_per_formula_unit": {"r²SCAN+rVV10": 3.8, "r²SCAN": 3.6, "PBEsol": 3.5, "LDA": 3.7}, "r²SCAN+rVV10": {"anions'_mean_travel_against_the_cations_A": 1.262, "effective_charge_of_an_anion_over_that_travel_e": -2.98, "images": {"charge_switched_uC_per_cm2": [0.0, 6.4, 16.9, 34.1, 60.1, 92.7, 129.0, 164.8, 197.3, 223.4, 240.9, 251.5, 258.1], "energy_meV_per_formula_unit": [0.0, 19.1, 73.6, 158.7, 268.2, 369.0, 410.5, 370.0, 270.1, 160.3, 75.6, 22.0, 3.8], "largest_force_left_eV_per_A": 0.06}}, "top": {"r²SCAN+rVV10": {"a_A": 3.352, "c_A": 4.688, "c_over_a": 1.399, "mean_u": 0.4999, "least_and_most_buckling_of_a_column_A": [0.0, 0.0], "volume_per_cation_site_A3": 22.81, "by_element": {"Ga": {"coordination": 3.6, "bond_A": 1.952, "bader_charge_e": 1.69}, "Ca": {"coordination": 4.6, "bond_A": 2.249, "bader_charge_e": 1.42}, "Zr": {"coordination": 4.5, "bond_A": 2.102, "bader_charge_e": 2.34}, "N": {"coordination": 3.6, "bond_A": 1.962, "bader_charge_e": -1.71}}}, "gap_eV": {"r²SCAN+rVV10": 1.8, "HSE06": 2.61}}}}, "lowest_free_path_found": {"search": "PET-MAD relaxed 10 paths, towards 1 reversed state. The one that was kept, by its r²SCAN+rVV10 top, began as the route by the layered hexagonal structure, taken by single columns. It has 19 high summits in PET-MAD, of which r²SCAN+rVV10 refined 1.", "barrier_meV_per_formula_unit": {"r²SCAN+rVV10": 107.2, "r²SCAN": 101.4, "PBEsol": 100.9, "LDA": 107.7, "HSE06": 98.5}, "r²SCAN+rVV10": {"barrier_eV_per_cell": 5.15, "barrier_over_the_lowest_uniform_one": 0.26, "columns_at_the_top": {"under a fifth of the way": 7, "on their way": 1, "over four fifths of the way": 16}}, "top": {"r²SCAN+rVV10": {"a_A": 3.235, "c_A": 5.277, "c_over_a": 1.631, "mean_u": 0.544, "least_and_most_buckling_of_a_column_A": [-0.69, 0.73], "volume_per_cation_site_A3": 23.91, "by_element": {"Ga": {"coordination": 3.9, "bond_A": 1.945, "bader_charge_e": 1.66}, "Ca": {"coordination": 4.0, "bond_A": 2.264, "bader_charge_e": 1.45}, "Zr": {"coordination": 4.0, "bond_A": 2.062, "bader_charge_e": 2.32}, "N": {"coordination": 3.8, "bond_A": 1.952, "bader_charge_e": -1.68}}}, "gap_eV": {"r²SCAN+rVV10": 1.97, "HSE06": 2.89}}}, "changes": {"from": "GaN, stress-free", "the barrier to uniform reversal by the layered hexagonal structure, in meV per formula unit": {"r²SCAN+rVV10": -80.1, "r²SCAN": -78.3, "PBEsol": -80.8, "LDA": -86.1, "HSE06": -76.7, "methods_agree_on_the_sign": "yes"}, "the barrier on the lowest free path found, in meV per formula unit": {"r²SCAN+rVV10": -19.0, "r²SCAN": -18.6, "PBEsol": -17.6, "LDA": -18.9, "HSE06": -17.9, "methods_agree_on_the_sign": "yes"}, "the polarisation that reverses by the layered hexagonal structure, in μC/cm²": {"r²SCAN+rVV10": -5.1, "r²SCAN": -5.0, "PBEsol": -4.9, "LDA": -5.2, "methods_agree_on_the_sign": "yes"}}, "r²SCAN+rVV10_structure_at_the_top_by_the_layered_hexagonal_structure": {"cell_A": [[10.055, 0.0, 0.0], [0.0, 11.611, 0.0], [0.0, 0.0, 9.377]], "fractional_positions": {"Ga": "0.0024 0.0009 0.9718; 0.1681 0.2486 0.9709; 0.0009 0.1676 0.2160; 0.1639 0.4168 0.2090; 0.9947 0.0012 0.4674; 0.1601 0.2537 0.4683; 0.0001 0.1677 0.7236; 0.1611 0.4164 0.7284; 0.9982 0.5001 0.9718; 0.1640 0.7531 0.9696; 0.0029 0.6661 0.2167; 0.1650 0.9170 0.2250; 0.9912 0.4989 0.4671; 0.1587 0.7492 0.4688; 0.0009 0.6642 0.7223; 0.1628 0.9169 0.7138; 0.3319 0.9996 0.9703; 0.4991 0.2444 0.9638; 0.3328 0.1693 0.2245; 0.5015 0.4112 0.2143; 0.5053 0.2503 0.4768; 0.3300 0.1623 0.7153; 0.3333 0.5009 0.9653; 0.4994 0.7534 0.9605; 0.3297 0.6694 0.2096; 0.4979 0.9197 0.2250; 0.5043 0.7501 0.4797; 0.3274 0.6719 0.7273; 0.5013 0.9186 0.7151; 0.6663 0.9978 0.9719; 0.8328 0.2476 0.9719; 0.6657 0.1650 0.2167; 0.8333 0.4114 0.2159; 0.6733 0.9986 0.4682; 0.8328 0.2473 0.4680; 0.6705 0.1585 0.7234; 0.8401 0.4140 0.7243; 0.6697 0.4997 0.9560; 0.8372 0.7529 0.9633; 0.8368 0.9205 0.2161; 0.6737 0.4985 0.4857; 0.8371 0.7531 0.4763; 0.6731 0.6722 0.7215; 0.8375 0.9193 0.7235", "Ca": "0.3322 0.0020 0.4693; 0.5028 0.4125 0.7282", "Zr": "0.3293 0.5018 0.4690; 0.6675 0.6660 0.2189", "N": "0.0008 0.0038 0.2143; 0.1647 0.2516 0.2146; 0.9992 0.1657 0.4728; 0.1513 0.4167 0.4633; 0.0004 0.0023 0.7249; 0.1661 0.2517 0.7243; 0.9998 0.1678 0.9666; 0.1677 0.4179 0.9744; 0.9972 0.5006 0.2123; 0.1652 0.7489 0.2155; 0.9965 0.6620 0.4727; 0.1441 0.9077 0.4639; 0.0001 0.4989 0.7265; 0.1629 0.7523 0.7228; 0.9992 0.6666 0.9661; 0.1655 0.9164 0.9749; 0.3324 0.0016 0.2114; 0.5005 0.2476 0.2166; 0.3312 0.1919 0.4682; 0.5108 0.4169 0.4647; 0.3293 0.9959 0.7283; 0.5021 0.2254 0.7236; 0.3317 0.1662 0.9718; 0.4997 0.4170 0.9771; 0.3332 0.5012 0.2242; 0.4915 0.7541 0.2174; 0.3324 0.6784 0.4676; 0.5211 0.9085 0.4747; 0.3139 0.5100 0.7107; 0.5010 0.7476 0.7220; 0.3330 0.6674 0.9695; 0.4997 0.9166 0.9650; 0.6668 0.9978 0.2137; 0.8343 0.2469 0.2208; 0.6682 0.1634 0.4650; 0.8326 0.4129 0.4667; 0.6717 0.9952 0.7265; 0.8319 0.2490 0.7189; 0.6683 0.1648 0.9750; 0.8334 0.4139 0.9732; 0.6679 0.4918 0.2169; 0.8436 0.7547 0.2210; 0.6706 0.6646 0.4658; 0.8346 0.9168 0.4662; 0.6899 0.5116 0.7247; 0.8377 0.7541 0.7184; 0.6685 0.6691 0.9738; 0.8354 0.9166 0.9732"}}, "run_times": ["one route's r²SCAN+rVV10 relaxations and elastic bands in our DFT code, with starts and steps from PET-MAD (96 atoms): 464 s on 8 vCPUs (AMD EPYC).", "a search for paths with PET-MAD, and its r²SCAN+rVV10 saddles in our DFT code, 2 runs (96 atoms): 2,055 to 4,352 s each on 16 vCPUs (AMD EPYC).", "r²SCAN+rVV10 single points in our DFT code, with a search for lower electronic states and Bader charges (96 atoms): 527 s on 16 vCPUs (AMD EPYC).", "the phases, bands and saddle relaxed again in r²SCAN, in our DFT code, with steps from PET-MAD (96 atoms): 698 s on 8 vCPUs (AMD EPYC).", "r²SCAN single points in our DFT code, with a search for lower electronic states (96 atoms): 297 s on 16 vCPUs (AMD EPYC).", "the phases, bands and saddle relaxed again in PBEsol, in our DFT code, with steps from PET-MAD (96 atoms): 488 s on 8 vCPUs (AMD EPYC).", "PBEsol single points in our DFT code, with a search for lower electronic states (96 atoms): 139 s on 16 vCPUs (AMD EPYC).", "the phases, bands and saddle relaxed again in LDA, in our DFT code, with steps from PET-MAD (96 atoms): 503 s on 8 vCPUs (AMD EPYC).", "LDA single points in our DFT code, with a search for lower electronic states (96 atoms): 103 s on 16 vCPUs (AMD EPYC).", "HSE06 single points in our DFT code, with a search for lower electronic states (96 atoms): 82 s on one H200.", "r²SCAN+rVV10 single points in our DFT code, with a search for lower electronic states and Berry phases (96 atoms): 299 s on 16 vCPUs (AMD EPYC).", "r²SCAN single points in our DFT code, with a search for lower electronic states and Berry phases (96 atoms): 331 s on 16 vCPUs (AMD EPYC).", "PBEsol single points in our DFT code, with a search for lower electronic states and Berry phases (96 atoms): 125 s on 16 vCPUs (AMD EPYC).", "LDA single points in our DFT code, with a search for lower electronic states and Berry phases (96 atoms): 104 s on 16 vCPUs (AMD EPYC)."]}